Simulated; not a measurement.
{"formula": "CsCoRu2O8", "space_group": "R-3", "property": "magnetic ordering temperature, exchange couplings and magnons", "method": {"name": "r²SCAN linear response, with a classical Monte Carlo", "program": "The DFT code and UppASD 6.0.2", "known_error": "For each of ten metals of 3d elements in our tests, it gave too high an ordering temperature, by a factor of up to two, and for SrFeO₃ by four."}, "notes": ["These values belong to the calculated collinear order, which may well not be the real one, and another order would have others.", "The spins are turned slightly, with all the electrons free to relax, and the energy is mapped on E = −Σ J e·e over pairs of unit vectors, so a positive J favours parallel spins.", "The response is on a k-mesh of 500 points, with 132 empty bands and a smearing of 0.1 eV.", "The response leaves out the U with which the crystal was relaxed.", "The Curie–Weiss temperature is much rougher than an ordering temperature, and can have the wrong sign where couplings compete.", "A coupling's neighbours are the number of such pairs that an atom of its first site has, on average.", "An element's sites are numbered as they come in the structure.", "The remaining notes are on the crystal's structure and ground state.", "r²SCAN+U can choose the wrong magnetic order, or give one to a crystal that really has none."], "caution": "Some of these results are doubtful; see the notes after them.", "values": {"curie_temperature_K": 408, "mean_field_temperature_K": 765, "curie_weiss_temperature_K": 765, "model_keeps_the_order": true, "magnon_bandwidth_meV": 239, "mean_spins_within_spheres_μB": {"Co": 2.46}, "chief_couplings": [{"pair": "Co–Co", "distance_Å": 5.21, "neighbours": 6, "J_meV": 32.4}, {"pair": "Co–Co", "distance_Å": 9.03, "neighbours": 2, "J_meV": 0.47}, {"pair": "Co–Co", "distance_Å": 9.03, "neighbours": 2, "J_meV": 0.33}, {"pair": "Co–Co", "distance_Å": 9.03, "neighbours": 2, "J_meV": 0.07}, {"pair": "Co–Co", "distance_Å": 9.16, "neighbours": 6, "J_meV": 0.12}, {"pair": "Co–Co", "distance_Å": 10.42, "neighbours": 6, "J_meV": 0.5}]}, "structure": {"cell": {"a": 5.211, "c": 25.945}, "sites": [["Cs", "3a", 0, 0, 0], ["Co", "3b", 0, 0, 0.5], ["Ru", "6c", 0, 0, 0.2321], ["O", "6c", 0, 0, 0.2989], ["O", "18f", 0.0017, 0.3625, 0.1216]], "relaxed_in": "r²SCAN+U (U = 2.3 eV on Co)", "starting_structure": "a calculated one from the Alexandria database"}, "ground_state": {"method": "r²SCAN+U", "program": "dft", "energy_above_hull_meV_per_atom": 86, "magnetic_order": "ferrimagnetic", "kind_of_order_is_decided_in_this_method": false}, "notes_on_the_results": {"notes": ["An oxide or a halide without a gap is often a false metal, whose couplings can be far from the real crystal's.", "In this calculation it is a metal. The moments on Ru (0.57 μB) and O1 (0.16 μB) count as induced, and not as spins.", "All of one atom's couplings add up to: Co +198 meV. The model fades them out between 7 and 14 Å, and each sum is of the faded ones, though the chief couplings are given whole. Pairs that the crystal's symmetry relates have different couplings in this order, which no Heisenberg model on a rigid lattice would give. One cause may be that the order strains the cell, so that the pairs' lengths differ from those listed by up to 0.10 Å. The couplings are therefore averaged for all but the magnons, and then add up to: Co +198 meV.", "In the model this order is stable against every small turn, so no spiral, canting or other order lies lower.", "In one direction its order has next to no stiffness, since its layers or chains are hardly coupled or since couplings cancel, and a lone layer or chain of such spins never quite orders. So the Monte Carlo's figure is only an estimate: the temperature at which the order spreads across the finite sample that was simulated, or across one of its layers. Whether and where the real crystal orders would depend on its anisotropy and on quantum fluctuations, which are left out.", "The magnons are from linear spin-wave theory without anisotropy, and no stiffness is given for the long waves, since it would rest on the net moment, and these spins don't add up to the crystal's. The higher magnons would be broadened by the electrons' spin flips.", "The remaining notes are on the crystal's structure and ground state.", "The magnetic order is undecided, since the states that were compared may fill their orbitals differently.", "A distortion to a lower symmetry strains the crystal by up to 2.0% and shifts atoms by up to 0.05 Å, which is averaged out in the structure that is given.", "The ground state's Fermi level lies about 0.1 eV below a gap of about 0.6 eV, with 1 hole between them for every 12 atoms.", "The crystal comes out as a metal with its U, which suits insulators: a U favours moments, and an order of charges or orbitals that would open a gap can be missed.", "The ground state leaves out spin–orbit coupling, which is strong on Ru, and can change or remove the moments, and with them the order and any gap."]}, "run_times": {"this_property": ["r²SCAN single point (12 atoms, 90 k-points, spin-polarised, light settings): 19 s on 16 vCPUs (Intel Xeon).", "r²SCAN single point with exchange couplings (12 atoms, 500 k-points, spin-polarised): 47 min on 16 vCPUs (Intel Xeon).", "UppASD, classical Heisenberg Monte Carlo temperature scan with the model's ground state and spin waves (1 spin and 31 couplings per cell, supercells of some thousands of spins): 19 s on 16 vCPUs (Intel Xeon).", "Together these used 13 vCPU-hours."]}}